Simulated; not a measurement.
{"formula": "Np2Rh2In", "space_group": "P4/mbm", "property": "a calculation that gave no result", "of": {"calculation": "a slab", "settings": {"faces": 3, "most_electrons": 2100, "hybrid_electrons": 1200, "states": true, "thickness": 12, "hybrid": false}}, "method": {"name": "a slab, for the crystal as relaxed in r²SCAN", "program": "dft"}, "notes": ["The remaining notes are on the crystal's structure and ground state.", "A partly filled 5f shell has several states in r²SCAN, and a calculation can end in one that is up to 0.1 eV per atom above the lowest, with another gap and another ranking of the magnetic orders. In our tests, r²SCAN's volumes for metals with moments on uranium, plutonium or americium ran from 6% too small to 15% too large.", "The ground state's moments on neptunium are the spins alone, without the orbital moments that spin–orbit coupling brings. The real moments on neptunium, and their order, may be quite different, and in many such metals they vanish.", "DFT can miss strong correlation in the 5f bands of neptunium, so the real states at the Fermi level may be quite different.", "r²SCAN can give a metal moments that are too large, or that the real one lacks, and can choose the wrong order."], "caution": "The crystal's structure or ground state is in some doubt; see the notes after the results.", "structure": {"cell": {"a": 7.533, "c": 3.774}, "sites": [["Np", "4g", 0.167, 0.667, 0], ["Rh", "4h", 0.3627, 0.8627, 0.5], ["In", "2b", 0, 0, 0.5]], "relaxed_in": "r²SCAN", "starting_structure": "a calculated one from the Materials Project"}, "ground_state": {"method": "r²SCAN", "program": "dft", "energy_above_hull_meV_per_atom": 0, "magnetic_order": "antiferromagnetic"}, "notes_on_the_results": {"notes": ["It was stopped before it finished.", "The remaining notes are on the crystal's structure and ground state.", "In its magnetic order, a distortion shifts atoms by up to 0.07 Å, which is averaged out in the structure that is given."]}, "run_times": {"this_calculation": ["The learned potential PET-OMat, first guess at the structure, which DFT may not use (20 atoms): 8 s on 4 vCPUs (AMD EPYC).", "The learned potential PET-OMat, screening and relaxations of candidate slabs, 3 runs (at most 96 atoms): from 2.0 min (1 face) to 4.3 min (7 faces) on 16 vCPUs (AMD EPYC), summing to 9.0 min.", "r²SCAN relaxation in a fixed cell, with its SCF unconverged, 2 runs (80 atoms, spin-polarised, cell with vacuum): 31 min (9 k-points) and 2.0 h (15 k-points) on 32 vCPUs (Intel Xeon).", "r²SCAN relaxation in a fixed cell, with its SCF unconverged (40 atoms, 20 k-points, spin-polarised, cell with vacuum): 82 min on 16 vCPUs (Intel Xeon).", "r²SCAN relaxation in a fixed cell, 4 runs (40 atoms, spin-polarised, cell with vacuum): from 1.7 h (25 k-points, 6 steps) to 3.2 h (20 k-points, 5 steps) on 16 vCPUs (Intel Xeon), summing to 9.5 h.", "r²SCAN relaxation in a fixed cell (80 atoms, 9 k-points, spin-polarised, cell with vacuum, 6 steps): 3.2 h on 32 vCPUs (Intel Xeon).", "r²SCAN relaxation in a fixed cell, out of memory, 2 runs (80 atoms, spin-polarised, cell with vacuum): 5 s (15 k-points) and 6 s (9 k-points) on 32 vCPUs (Intel Xeon).", "r²SCAN relaxation in a fixed cell, unfinished, 2 runs (spin-polarised, cell with vacuum): 5.0 h (40 atoms, 20 k-points) and 5.0 h (80 atoms, 15 k-points) on 32 vCPUs (Intel Xeon).", "r²SCAN single point, 6 runs (spin-polarised): from 10 min (20 atoms, 624 k-points) to 2.7 h (40 atoms, 48 k-points, cell with vacuum) on 32 vCPUs (Intel Xeon), summing to 7.0 h.", "r²SCAN single point (40 atoms, 64 k-points, spin-polarised, cell with vacuum): 2.0 h on 16 vCPUs (Intel Xeon).", "r²SCAN single point, with its SCF unconverged, 2 runs (40 atoms, spin-polarised, cell with vacuum): 2.3 h (48 k-points) and 2.4 h (64 k-points) on 16 vCPUs (Intel Xeon).", "r²SCAN single point, with its SCF unconverged, 2 runs (spin-polarised, cell with vacuum): 43 min (40 atoms, 48 k-points) and 2.0 h (80 atoms, 25 k-points) on 32 vCPUs (Intel Xeon).", "r²SCAN single point, out of memory (40 atoms, 48 k-points, spin-polarised, cell with vacuum): 2 s on 32 vCPUs (Intel Xeon).", "Together these used 1098 vCPU-hours."]}}